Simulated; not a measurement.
{"formula": "C12H22Cl2CoN2O12", "space_group": "P-1", "property": "magnetic ground state among collinear orders", "method": {"name": "r²SCAN+U+rVV10 (U = 2.3 eV on Co)", "program": "dft", "known_error": "On oxides and halides with a U in our tests, it told rightly whether a magnet has a net moment or is an antiferromagnet in 158 of 184, missed measured ordered moments by 0.3 μB on average, and gave an order to 10 of 11 that really have none. Its competing phases and elements may have used any of our builds. Put on one zero, their energies agreed within 0.13 meV per atom in nine of ten, but about one magnetic run in fifty ended in another state."}, "notes": ["The moments are spins alone, and a site's is that within a sphere whose radius is about 0.4 of its atom's shortest bond.", "In our tests on oxides, the gap in r²SCAN with a U missed measured ones by 0.5 eV on average, and was about as often too wide as too narrow."], "caution": "Some of these results are doubtful; see the notes after them.", "structure": {"cell": {"a": 6.918, "b": 7.158, "c": 11.362, "alpha": 87.33, "beta": 77.13, "gamma": 64.48}, "sites": [["N", "2i", 0.1913, 0.7183, 0.5513], ["H", "2i", 0.0527, 0.2764, 0.5266], ["H", "2i", 0.0661, 0.4376, 0.7463], ["H", "2i", 0.0796, 0.6385, 0.6901], ["H", "2i", 0.1339, 0.6388, 0.877], ["H", "2i", 0.2458, 0.5657, 0.9881], ["H", "2i", 0.2239, 0.3285, 0.13], ["H", "2i", 0.2419, 0.0988, 0.8452], ["H", "2i", 0.2989, 0.1473, 0.967], ["H", "2i", 0.414, 0.9109, 0.2521], ["H", "2i", 0.3915, 0.162, 0.5784], ["H", "2i", 0.4776, 0.2175, 0.0709], ["Co", "1a", 0, 0, 0], ["C", "2i", 0.0445, 0.866, 0.2507], ["C", "2i", 0.0924, 0.7523, 0.4588], ["C", "2i", 0.1656, 0.8232, 0.3498], ["C", "2i", 0.3537, 0.8556, 0.3363], ["C", "2i", 0.3696, 0.7507, 0.5361], ["C", "2i", 0.4603, 0.8173, 0.4305], ["O", "2i", 0.0261, 0.5836, 0.7656], ["O", "2i", 0.1081, 0.9489, 0.16], ["O", "2i", 0.1151, 0.1825, 0.7341], ["O", "2i", 0.1774, 0.6863, 0.9423], ["O", "2i", 0.2859, 0.0401, 0.9215], ["O", "2i", 0.3352, 0.3132, 0.0554], ["Cl", "2i", 0.4931, 0.7054, 0.658]], "relaxed_in": "r²SCAN+U+rVV10 (U = 2.3 eV on Co)", "starting_structure": "a measured one from the Crystallography Open Database"}, "values": {"magnetic_order": "ferromagnetic", "kind_of_order_is_decided_in_this_method": false, "net_moment_μB_per_formula_unit": 3.0, "magnetisation_T": 0.071, "site_moments_μB": {"Co": 2.65}}, "ground_state": {"method": "r²SCAN+U+rVV10", "program": "dft", "energy_above_hull_meV_per_atom": 154}, "notes_on_the_results": {"notes": ["The lowest orders that were compared lie within 1 meV per magnetic atom of each other, so in this method the crystal would order only below about 10 K, if at all, unless other pairs of spins couple more strongly.", "Its volume ends 7% smaller than in the measured structure from which it began. The calculation leaves out thermal and zero-point expansion.", "The magnetic order is undecided, since the lowest states are too close to rank with confidence. One of them has opposed spins and no net moment, and the values are for another.", "This is the lowest state found from nine collinear starts. With the full k-points, and relaxed only where that promised a gain, the best other state, in which the share of Co–Co pairs that are opposed is all at 6.92 Å, none at 7.16 Å and none at 11.36 Å, lies within 0.1 meV per Co of it.", "The electrons with a U may settle in several states, and this is the lowest that a search found in this cell."]}}